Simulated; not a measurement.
{"material": "amorphous AlGaO₃ on Ge", "family": "amorphous insulators on silicon, germanium and other cubic channels", "design": {"channel": "Ge", "host": "Al", "guest": "Ga", "share": 0.5, "nitrogen": 0}, "what": "one periodic stack of amorphous AlGaO₃ and Ge(001), with two interfaces", "formula": "Al30Ga30Ge88O106", "method": "A stack is periodic, with two abrupt interfaces on Ge(001), and has no native oxide, interlayer, hydrogen or fixed charge. The insulator has just enough extra anions to take the electrons of the faces' cut bonds. The insulator was melted and quenched between the faces by the learned potential PET-MAD, with every mass set to 25 u, under restraints that keep the channel whole, its back bonds free of anions, the anions apart and the film unpolarised. Then r²SCAN relaxed it for up to about eight steps at one k-point, with the channel's inner planes held, and lined up the two sides by the potentials at their atoms. The insulator's edges are medians over 6 cells of the glass alone, which PET-MAD quenched and r²SCAN relaxed. They are from PBE0 with 1/ε∞ of exact exchange, in one snapshot of PET-MAD's zero-point and 300 K vibrations. The channel's edges are HSE06's at r²SCAN's lattice, with the valence edge raised as spin–orbit coupling raises r²SCAN's. The code is our DFT code, but for the channel's lattice and spin–orbit shift and the glass's ε∞, which are VASP's.", "check_against_measurements": {"summary": "This method failed its check, against internal photoemission from one group on 12 channels and photoemission from seven groups on silicon. Between channels, a change in the insulator's conduction edge over the channel's valence edge was 0.68 eV off (root mean square), where 0.5 was allowed and predicting no change gives 0.70. A change of insulator was 0.69 eV off for electrons, against 0.64, and 0.87 for holes, against 0.92. Without silica, both were about twice as far off as predicting no change. Against internal photoemission, the conduction edges of insulators other than silica lay 0.5 eV too low on silicon, on average, and 0.5 eV too high on germanium. Barriers for holes were 0.7 eV too high on average, and Al₂O₃'s and HfO₂'s on silicon 0.9 to 2.3 eV too high. Nine of the alloy channels weren't compared, SiGe among them. The channel's gap, which the barrier for electrons subtracts, is unchecked, as are the density, the permittivity and the bonds.", "properties": {}}, "caveats": ["The potential feels no long-range field, and it sets where the ions near the interface end up, and so the interface's dipole. Melting eight pairs again in r²SCAN moved their mean barriers by up to 0.7 eV, and the standard errors leave that out.", "A stack has a gap if r²SCAN gives it over 0.3 eV at its one k-point. The others are averaged in, and the mean is unsound if they are the majority.", "By our own rule, a cell is partly crystallised if its cations' strongest Bragg peak is over half a perfect crystal's. Glassy ones have 0.15 to 0.4 of it, and some lie between.", "The hybrid's gaps of these glasses can miss those of real films by about 2 eV either way. Silica's is 9.9 eV against a measured 8.9 (Afanas'ev and Stesmans, 2000)."], "against_photoemission": "This very pair wasn't compared. In the check's Al₂O₃ on Ge, the insulator's conduction edge over the channel's valence edge is 0.58 eV above one group's measured value, and the barrier for holes is 0.48 eV above what follows from that group's gap of the insulator. This design may miss by another amount.", "this_stack": {"electron_barrier_ev": 1.169, "hole_barrier_ev": 4.04, "r2scan_gap_at_one_k_point_ev": 0.829}, "mean_of_all_stacks": {"electron_barrier_ev": 1.301, "hole_barrier_ev": 3.907, "percent_with_a_gap": 100.0}, "partly_crystallised": false, "strongest_bragg_peak_of_the_cations": 0.158, "mean_atom_of_the_channel_faces": {"bonds_to_insulator_anions": 2.125, "bonds_to_insulator_cations": 0.062, "bonds_along_the_face": 0.0, "share_with_under_four_bonds": 0.0}, "largest_force_left_ev_angstrom": 0.611, "quench_ps": 14.7, "structure_from_learned_potential": {"lattice_angstrom": [[11.361, 0.0, 0.0], [0.0, 11.361, 0.0], [0.0, 0.0, 32.004]], "sites_fractional": [["Ge", 0.9685, 0.9723, 0.435], ["Ge", 0.2577, 0.2438, 0.4473], ["Ge", 0.0353, 0.5467, 0.4456], ["Ge", 0.2494, 0.7648, 0.4428], ["Ge", 0.5215, 0.0328, 0.4424], ["Ge", 0.7411, 0.2325, 0.4533], ["Ge", 0.5227, 0.5454, 0.4453], ["Ge", 0.7577, 0.7494, 0.4504], ["Ge", 0.1182, 0.3696, 0.4059], ["Ge", 0.3795, 0.1354, 0.3974], ["Ge", 0.1222, 0.8753, 0.3953], ["Ge", 0.3795, 0.6393, 0.3981], ["Ge", 0.6287, 0.3801, 0.4075], ["Ge", 0.8632, 0.1277, 0.3992], ["Ge", 0.6313, 0.8767, 0.4038], ["Ge", 0.8805, 0.6344, 0.4002], ["Ge", 0.9962, 0.2519, 0.3572], ["Ge", 0.254, 0.0032, 0.3554], ["Ge", 0.0001, 0.7508, 0.3527], ["Ge", 0.2488, 0.4981, 0.3585], ["Ge", 0.5081, 0.26, 0.3564], ["Ge", 0.7463, 0.9993, 0.3553], ["Ge", 0.5066, 0.759, 0.3555], ["Ge", 0.7537, 0.4993, 0.3586], ["Ge", 0.125, 0.125, 0.3106], ["Ge", 0.375, 0.375, 0.3106], ["Ge", 0.125, 0.625, 0.3106], ["Ge", 0.375, 0.875, 0.3106], ["Ge", 0.625, 0.125, 0.3106], ["Ge", 0.875, 0.375, 0.3106], ["Ge", 0.625, 0.625, 0.3106], ["Ge", 0.875, 0.875, 0.3106], ["Ge", 0.0, 0.0, 0.2662], ["Ge", 0.25, 0.25, 0.2662], ["Ge", 0.0, 0.5, 0.2662], ["Ge", 0.25, 0.75, 0.2662], ["Ge", 0.5, 0.0, 0.2662], ["Ge", 0.75, 0.25, 0.2662], ["Ge", 0.5, 0.5, 0.2662], ["Ge", 0.75, 0.75, 0.2662], ["Ge", 0.125, 0.375, 0.2219], ["Ge", 0.375, 0.125, 0.2219], ["Ge", 0.125, 0.875, 0.2219], ["Ge", 0.375, 0.625, 0.2219], ["Ge", 0.625, 0.375, 0.2219], ["Ge", 0.875, 0.125, 0.2219], ["Ge", 0.625, 0.875, 0.2219], ["Ge", 0.875, 0.625, 0.2219], ["Ge", 0.0, 0.25, 0.1775], ["Ge", 0.25, 0.0, 0.1775], ["Ge", 0.0, 0.75, 0.1775], ["Ge", 0.25, 0.5, 0.1775], ["Ge", 0.5, 0.25, 0.1775], ["Ge", 0.75, 0.0, 0.1775], ["Ge", 0.5, 0.75, 0.1775], ["Ge", 0.75, 0.5, 0.1775], ["Ge", 0.125, 0.125, 0.1331], ["Ge", 0.375, 0.375, 0.1331], ["Ge", 0.125, 0.625, 0.1331], ["Ge", 0.375, 0.875, 0.1331], ["Ge", 0.625, 0.125, 0.1331], ["Ge", 0.875, 0.375, 0.1331], ["Ge", 0.625, 0.625, 0.1331], ["Ge", 0.875, 0.875, 0.1331], ["Ge", 0.0017, 0.9982, 0.086], ["Ge", 0.2583, 0.2466, 0.0869], ["Ge", 0.006, 0.4929, 0.09], ["Ge", 0.2577, 0.7495, 0.0845], ["Ge", 0.501, 0.9982, 0.0894], ["Ge", 0.7559, 0.2517, 0.0855], ["Ge", 0.5083, 0.492, 0.0877], ["Ge", 0.759, 0.7456, 0.0895], ["Ge", 0.1358, 0.3789, 0.0446], ["Ge", 0.3929, 0.1265, 0.0417], ["Ge", 0.1261, 0.8748, 0.0389], ["Ge", 0.3966, 0.621, 0.0417], ["Ge", 0.6251, 0.3684, 0.0382], ["Ge", 0.8847, 0.1263, 0.0393], ["Ge", 0.6344, 0.8765, 0.0491], ["Ge", 0.8861, 0.6171, 0.0465], ["Ge", 0.0439, 0.2335, 0.9976], ["Ge", 0.2544, 0.0119, 0.9974], ["Ge", 0.0225, 0.7179, 0.998], ["Ge", 0.2441, 0.5212, 0.0008], ["Ge", 0.525, 0.2174, 0.9841], ["Ge", 0.7334, 0.0092, 0.0009], ["Ge", 0.557, 0.7283, 0.0009], ["Ge", 0.7598, 0.5086, 0.9977], ["O", 0.6064, 0.4463, 0.5695], ["O", 0.6788, 0.9175, 0.838], ["O", 0.6219, 0.1335, 0.4717], ["O", 0.4758, 0.9339, 0.7087], ["O", 0.8803, 0.5532, 0.8841], ["Ga", 0.5232, 0.8877, 0.8255], ["O", 0.3526, 0.2764, 0.8086], ["O", 0.3188, 0.0603, 0.7478], ["O", 0.9483, 0.1111, 0.559], ["O", 0.1742, 0.1469, 0.9791], ["Ga", 0.7148, 0.0136, 0.597], ["O", 0.33, 0.3755, 0.4627], ["O", 0.963, 0.5592, 0.4932], ["Ga", 0.2161, 0.2915, 0.839], ["Al", 0.1369, 0.5337, 0.8086], ["O", 0.2154, 0.8499, 0.6985], ["O", 0.3855, 0.6129, 0.5789], ["O", 0.8487, 0.3236, 0.5937], ["O", 0.9945, 0.2795, 0.9473], ["Ga", 0.299, 0.0094, 0.5123], ["O", 0.403, 0.2108, 0.9426], ["Al", 0.9354, 0.8236, 0.6029], ["O", 0.1302, 0.6051, 0.6988], ["O", 0.1246, 0.0606, 0.9051], ["Al", 0.3956, 0.3971, 0.774], ["Al", 0.9675, 0.2037, 0.7221], ["O", 0.8435, 0.4519, 0.9581], ["O", 0.6381, 0.6381, 0.4603], ["O", 0.0173, 0.4746, 0.6346], ["Ga", 0.0243, 0.9835, 0.5313], ["Ga", 0.3142, 0.9725, 0.6975], ["Ga", 0.9193, 0.6627, 0.7754], ["O", 0.6518, 0.2782, 0.65], ["Ga", 0.5189, 0.5624, 0.5491], ["Ga", 0.1312, 0.4451, 0.7225], ["O", 0.077, 0.5123, 0.9156], ["Ga", 0.7659, 0.5465, 0.8449], ["O", 0.5068, 0.7929, 0.9554], ["O", 0.817, 0.267, 0.4989], ["O", 0.459, 0.0008, 0.4922], ["O", 0.1615, 0.2012, 0.609], ["Ga", 0.8142, 0.2292, 0.6483], ["O", 0.7416, 0.1808, 0.8254], ["Ga", 0.2368, 0.5565, 0.5857], ["Ga", 0.4805, 0.3309, 0.9109], ["Ga", 0.5507, 0.0818, 0.5345], ["Ga", 0.8477, 0.7808, 0.6923], ["O", 0.0312, 0.7763, 0.7714], ["Al", 0.7955, 0.7663, 0.9458], ["O", 0.2858, 0.4524, 0.9554], ["O", 0.5066, 0.0477, 0.8055], ["O", 0.8857, 0.6062, 0.5785], ["Al", 0.4046, 0.6736, 0.7743], ["O", 0.0492, 0.9343, 0.6159], ["Al", 0.1504, 0.7934, 0.8157], ["O", 0.8781, 0.862, 0.4563], ["O", 0.9928, 0.816, 0.5497], ["O", 0.9447, 0.733, 0.649], ["O", 0.307, 0.9882, 0.9447], ["O", 0.9939, 0.519, 0.7826], ["O", 0.3308, 0.0918, 0.8722], ["O", 0.154, 0.6435, 0.9856], ["O", 0.9613, 0.8315, 0.8696], ["Al", 0.8124, 0.8317, 0.8461], ["O", 0.1219, 0.1943, 0.8125], ["O", 0.6862, 0.1511, 0.5623], ["O", 0.9171, 0.2359, 0.7766], ["Ga", 0.919, 0.673, 0.5288], ["O", 0.0573, 0.0796, 0.737], ["Ga", 0.5087, 0.0501, 0.7476], ["Al", 0.2639, 0.1436, 0.9233], ["Ga", 0.5162, 0.1593, 0.6571], ["O", 0.5465, 0.1791, 0.7141], ["O", 0.1871, 0.4463, 0.8488], ["Al", 0.5881, 0.3261, 0.7297], ["Al", 0.7304, 0.0334, 0.8051], ["O", 0.8238, 0.1574, 0.7039], ["O", 0.4873, 0.7943, 0.7842], ["O", 0.6997, 0.6606, 0.977], ["O", 0.4305, 0.5361, 0.8], ["Al", 0.6918, 0.806, 0.5508], ["O", 0.7956, 0.9068, 0.9665], ["Al", 0.227, 0.7148, 0.722], ["Ga", 0.0089, 0.6585, 0.8905], ["O", 0.2113, 0.3418, 0.6881], ["O", 0.2453, 0.4405, 0.6249], ["O", 0.7868, 0.8553, 0.5928], ["Ga", 0.0292, 0.1915, 0.8993], ["Al", 0.1211, 0.3366, 0.6399], ["Al", 0.8261, 0.2195, 0.5508], ["O", 0.6223, 0.9427, 0.5521], ["Ga", 0.5612, 0.7764, 0.9027], ["O", 0.9879, 0.367, 0.7203], ["O", 0.3751, 0.6532, 0.7184], ["O", 0.7171, 0.8774, 0.6824], ["O", 0.5734, 0.7145, 0.5622], ["Al", 0.8746, 0.4771, 0.6078], ["O", 0.2001, 0.278, 0.8989], ["Al", 0.0589, 0.9659, 0.8649], ["Ga", 0.014, 0.103, 0.6147], ["O", 0.9023, 0.9169, 0.7165], ["Al", 0.1792, 0.8568, 0.5917], ["O", 0.3886, 0.4429, 0.885], ["O", 0.0276, 0.0368, 0.4793], ["Al", 0.7761, 0.0091, 0.7099], ["Ga", 0.9873, 0.9387, 0.7652], ["Ga", 0.4417, 0.7586, 0.5949], ["Ga", 0.2822, 0.5021, 0.4929], ["Al", 0.3199, 0.9399, 0.8905], ["Ga", 0.3183, 0.1548, 0.6058], ["Al", 0.8985, 0.2107, 0.8308], ["O", 0.3974, 0.1039, 0.5582], ["O", 0.4793, 0.4984, 0.6512], ["O", 0.8059, 0.6892, 0.8166], ["O", 0.227, 0.4612, 0.7684], ["O", 0.4452, 0.5491, 0.4967], ["O", 0.7754, 0.7431, 0.5098], ["Al", 0.3588, 0.3908, 0.6648], ["Ga", 0.8774, 0.3914, 0.7647], ["Al", 0.9404, 0.4265, 0.9153], ["O", 0.1032, 0.659, 0.8408], ["Ga", 0.1814, 0.0902, 0.7753], ["O", 0.2784, 0.8518, 0.4857], ["Ga", 0.4406, 0.1623, 0.8381], ["O", 0.1833, 0.6162, 0.4598], ["Ga", 0.6113, 0.4229, 0.625], ["O", 0.5487, 0.2526, 0.8653], ["O", 0.7859, 0.4119, 0.8118], ["O", 0.8378, 0.0753, 0.6285], ["Al", 0.5683, 0.8894, 0.6684], ["O", 0.9934, 0.2286, 0.6569], ["O", 0.5007, 0.6743, 0.8669], ["O", 0.7572, 0.4991, 0.646], ["O", 0.1505, 0.6924, 0.6081], ["O", 0.3293, 0.8642, 0.5974], ["O", 0.95, 0.0876, 0.8607], ["O", 0.5579, 0.3314, 0.7834], ["O", 0.4372, 0.3866, 0.7192], ["O", 0.2028, 0.8644, 0.8662], ["O", 0.5083, 0.7573, 0.6485], ["O", 0.4182, 0.2731, 0.6323], ["O", 0.1135, 0.9544, 0.806], ["Al", 0.653, 0.3221, 0.8278], ["O", 0.948, 0.72, 0.9468], ["O", 0.6188, 0.6207, 0.7097], ["O", 0.3576, 0.07, 0.6543], ["Al", 0.2212, 0.4432, 0.9053], ["O", 0.1776, 0.9696, 0.5505], ["O", 0.1895, 0.4971, 0.5371], ["Al", 0.7402, 0.5381, 0.7002], ["O", 0.9426, 0.3138, 0.8721], ["O", 0.7294, 0.7697, 0.896], ["Al", 0.4922, 0.6294, 0.682], ["O", 0.5802, 0.3411, 0.9547], ["O", 0.6248, 0.4676, 0.8568], ["O", 0.851, 0.6392, 0.7217], ["O", 0.2486, 0.7144, 0.7796], ["O", 0.6792, 0.0195, 0.7531], ["Al", 0.4823, 0.5324, 0.8535], ["O", 0.2422, 0.147, 0.4886], ["O", 0.863, 0.9458, 0.803], ["O", 0.6271, 0.0993, 0.9748], ["O", 0.5916, 0.0206, 0.6375], ["O", 0.4648, 0.8972, 0.879], ["Al", 0.0616, 0.6238, 0.6481], ["O", 0.7333, 0.4012, 0.7268]]}, "structure_after_r2scan": {"lattice_angstrom": [[11.361, 0.0, 0.0], [0.0, 11.361, 0.0], [0.0, 0.0, 32.004]], "sites_fractional": [["Ge", 0.9555, 0.9672, 0.4355], ["Ge", 0.235, 0.219, 0.4491], ["Ge", 0.0275, 0.5318, 0.4447], ["Ge", 0.2406, 0.7469, 0.4436], ["Ge", 0.512, 0.0237, 0.44], ["Ge", 0.7295, 0.2213, 0.4542], ["Ge", 0.5174, 0.5372, 0.4445], ["Ge", 0.755, 0.7365, 0.4501], ["Ge", 0.1122, 0.3571, 0.4061], ["Ge", 0.3711, 0.1312, 0.3977], ["Ge", 0.12, 0.874, 0.3991], ["Ge", 0.3749, 0.6318, 0.3983], ["Ge", 0.6248, 0.3735, 0.4085], ["Ge", 0.8555, 0.1223, 0.3983], ["Ge", 0.6278, 0.8684, 0.405], ["Ge", 0.8784, 0.6256, 0.3995], ["Ge", 0.9913, 0.2463, 0.356], ["Ge", 0.2497, 0.9981, 0.3552], ["Ge", 0.9982, 0.7499, 0.3537], ["Ge", 0.2442, 0.4921, 0.3584], ["Ge", 0.5037, 0.2562, 0.3565], ["Ge", 0.7389, 0.9936, 0.3544], ["Ge", 0.5028, 0.754, 0.3553], ["Ge", 0.75, 0.494, 0.3578], ["Ge", 0.125, 0.125, 0.3106], ["Ge", 0.375, 0.375, 0.3106], ["Ge", 0.125, 0.625, 0.3106], ["Ge", 0.375, 0.875, 0.3106], ["Ge", 0.625, 0.125, 0.3106], ["Ge", 0.875, 0.375, 0.3106], ["Ge", 0.625, 0.625, 0.3106], ["Ge", 0.875, 0.875, 0.3106], ["Ge", 0.0, 0.0, 0.2662], ["Ge", 0.25, 0.25, 0.2662], ["Ge", 0.0, 0.5, 0.2662], ["Ge", 0.25, 0.75, 0.2662], ["Ge", 0.5, 0.0, 0.2662], ["Ge", 0.75, 0.25, 0.2662], ["Ge", 0.5, 0.5, 0.2662], ["Ge", 0.75, 0.75, 0.2662], ["Ge", 0.125, 0.375, 0.2219], ["Ge", 0.375, 0.125, 0.2219], ["Ge", 0.125, 0.875, 0.2219], ["Ge", 0.375, 0.625, 0.2219], ["Ge", 0.625, 0.375, 0.2219], ["Ge", 0.875, 0.125, 0.2219], ["Ge", 0.625, 0.875, 0.2219], ["Ge", 0.875, 0.625, 0.2219], ["Ge", 0.0, 0.25, 0.1775], ["Ge", 0.25, 0.0, 0.1775], ["Ge", 0.0, 0.75, 0.1775], ["Ge", 0.25, 0.5, 0.1775], ["Ge", 0.5, 0.25, 0.1775], ["Ge", 0.75, 0.0, 0.1775], ["Ge", 0.5, 0.75, 0.1775], ["Ge", 0.75, 0.5, 0.1775], ["Ge", 0.125, 0.125, 0.1331], ["Ge", 0.375, 0.375, 0.1331], ["Ge", 0.125, 0.625, 0.1331], ["Ge", 0.375, 0.875, 0.1331], ["Ge", 0.625, 0.125, 0.1331], ["Ge", 0.875, 0.375, 0.1331], ["Ge", 0.625, 0.625, 0.1331], ["Ge", 0.875, 0.875, 0.1331], ["Ge", 0.9997, 0.9974, 0.0864], ["Ge", 0.2563, 0.2464, 0.0867], ["Ge", 0.0041, 0.4941, 0.0901], ["Ge", 0.2553, 0.7487, 0.0847], ["Ge", 0.4977, 0.9996, 0.0892], ["Ge", 0.7532, 0.2529, 0.0858], ["Ge", 0.5053, 0.4914, 0.0881], ["Ge", 0.7557, 0.7476, 0.0896], ["Ge", 0.1291, 0.3753, 0.0439], ["Ge", 0.3862, 0.1237, 0.04], ["Ge", 0.119, 0.8701, 0.0384], ["Ge", 0.3881, 0.6154, 0.0413], ["Ge", 0.6139, 0.3616, 0.0389], ["Ge", 0.8778, 0.1225, 0.04], ["Ge", 0.6269, 0.8742, 0.0483], ["Ge", 0.8787, 0.6158, 0.0468], ["Ge", 0.0347, 0.2271, 0.9982], ["Ge", 0.2435, 0.0086, 0.9981], ["Ge", 0.0151, 0.712, 0.9975], ["Ge", 0.2349, 0.5154, 0.9994], ["Ge", 0.5154, 0.2139, 0.9828], ["Ge", 0.7266, 0.0063, 0.0011], ["Ge", 0.548, 0.7224, 0.0013], ["Ge", 0.7492, 0.5025, 0.0017], ["O", 0.5803, 0.416, 0.5723], ["O", 0.6461, 0.8766, 0.832], ["O", 0.6133, 0.1174, 0.4698], ["O", 0.4382, 0.9035, 0.7067], ["O", 0.8514, 0.5302, 0.889], ["Ga", 0.4931, 0.8281, 0.8264], ["O", 0.3374, 0.2533, 0.8068], ["O", 0.2903, 0.0287, 0.7491], ["O", 0.9146, 0.1088, 0.5654], ["O", 0.1626, 0.1409, 0.979], ["Ga", 0.6742, 0.9861, 0.5998], ["O", 0.3118, 0.3346, 0.4737], ["O", 0.947, 0.5412, 0.4908], ["Ga", 0.1994, 0.2848, 0.8346], ["Al", 0.1233, 0.5261, 0.8056], ["O", 0.1711, 0.8196, 0.7033], ["O", 0.363, 0.5826, 0.5757], ["O", 0.7992, 0.3014, 0.5998], ["O", 0.9796, 0.2642, 0.9477], ["Ga", 0.2788, 0.981, 0.5119], ["O", 0.3882, 0.2027, 0.941], ["Al", 0.9105, 0.8061, 0.6038], ["O", 0.0928, 0.5708, 0.699], ["O", 0.1073, 0.0518, 0.905], ["Al", 0.3827, 0.3676, 0.7707], ["Al", 0.94, 0.1808, 0.7298], ["O", 0.833, 0.4345, 0.9643], ["O", 0.626, 0.6349, 0.4616], ["O", 0.9842, 0.4471, 0.6333], ["Ga", 0.0182, 0.0413, 0.5268], ["Ga", 0.2737, 0.937, 0.7002], ["Ga", 0.8913, 0.6398, 0.7751], ["O", 0.6244, 0.2779, 0.6636], ["Ga", 0.5015, 0.5348, 0.549], ["Ga", 0.1082, 0.4115, 0.7228], ["O", 0.0561, 0.4837, 0.917], ["Ga", 0.7466, 0.5218, 0.8463], ["O", 0.488, 0.7629, 0.9535], ["O", 0.7844, 0.2593, 0.5035], ["O", 0.4378, 0.9963, 0.4887], ["O", 0.133, 0.1785, 0.6056], ["Ga", 0.7833, 0.2115, 0.6541], ["O", 0.7081, 0.155, 0.8226], ["Ga", 0.2134, 0.5282, 0.5853], ["Ga", 0.4643, 0.3209, 0.908], ["Ga", 0.5238, 0.0556, 0.5346], ["Ga", 0.8185, 0.7613, 0.6909], ["O", 0.9956, 0.7605, 0.7742], ["Al", 0.7862, 0.76, 0.9468], ["O", 0.2714, 0.4447, 0.9537], ["O", 0.497, 0.0233, 0.8048], ["O", 0.8402, 0.5673, 0.5745], ["Al", 0.3612, 0.6413, 0.7713], ["O", 0.0195, 0.9172, 0.6153], ["Al", 0.0867, 0.7809, 0.8245], ["O", 0.8908, 0.8337, 0.4511], ["O", 0.9921, 0.7618, 0.5586], ["O", 0.917, 0.7078, 0.6478], ["O", 0.2896, 0.9782, 0.9451], ["O", 0.9735, 0.5007, 0.7814], ["O", 0.3148, 0.0721, 0.872], ["O", 0.1432, 0.6359, 0.9831], ["O", 0.9468, 0.8233, 0.8619], ["Al", 0.7915, 0.8157, 0.8432], ["O", 0.1091, 0.1713, 0.8155], ["O", 0.6523, 0.1248, 0.5651], ["O", 0.9003, 0.2207, 0.7821], ["Ga", 0.904, 0.6426, 0.5308], ["O", 0.0317, 0.0576, 0.7386], ["Ga", 0.4775, 0.0145, 0.7475], ["Al", 0.25, 0.1333, 0.9219], ["Ga", 0.4545, 0.1055, 0.6608], ["O", 0.5055, 0.1442, 0.7129], ["O", 0.1724, 0.4382, 0.8473], ["Al", 0.5689, 0.2938, 0.721], ["Al", 0.6818, 0.0069, 0.8009], ["O", 0.7996, 0.1451, 0.7097], ["O", 0.4188, 0.7763, 0.7822], ["O", 0.691, 0.6557, 0.9785], ["O", 0.4093, 0.5121, 0.7972], ["Al", 0.6715, 0.7825, 0.5493], ["O", 0.7897, 0.8999, 0.9679], ["Al", 0.1838, 0.6803, 0.7226], ["Ga", 0.9889, 0.6219, 0.8944], ["O", 0.1823, 0.3108, 0.686], ["O", 0.2178, 0.4063, 0.6224], ["O", 0.7654, 0.8401, 0.5907], ["Ga", 0.0132, 0.1818, 0.898], ["Al", 0.0901, 0.3126, 0.6385], ["Al", 0.7844, 0.2067, 0.5546], ["O", 0.5911, 0.915, 0.5516], ["Ga", 0.5516, 0.7649, 0.9023], ["O", 0.9651, 0.3364, 0.7208], ["O", 0.3338, 0.6253, 0.716], ["O", 0.6833, 0.8457, 0.6785], ["O", 0.5533, 0.6888, 0.5614], ["Al", 0.8374, 0.4543, 0.6097], ["O", 0.1858, 0.2663, 0.8964], ["Al", 0.0368, 0.9612, 0.8653], ["Ga", 0.998, 0.081, 0.6166], ["O", 0.8715, 0.8998, 0.7134], ["Al", 0.1332, 0.822, 0.5805], ["O", 0.3739, 0.4395, 0.884], ["O", 0.9361, 0.0533, 0.4813], ["Al", 0.7467, 0.9937, 0.7009], ["Ga", 0.9513, 0.9217, 0.7643], ["Ga", 0.4086, 0.7334, 0.5895], ["Ga", 0.2705, 0.4783, 0.4936], ["Al", 0.2969, 0.9236, 0.8912], ["Ga", 0.2851, 0.1244, 0.6038], ["Al", 0.8595, 0.1911, 0.834], ["O", 0.3654, 0.0727, 0.5569], ["O", 0.4423, 0.4717, 0.6488], ["O", 0.7849, 0.6647, 0.8184], ["O", 0.2048, 0.4231, 0.7681], ["O", 0.435, 0.525, 0.4949], ["O", 0.7711, 0.7353, 0.5097], ["Al", 0.3296, 0.3578, 0.663], ["Ga", 0.8555, 0.3735, 0.7654], ["Al", 0.9167, 0.4017, 0.919], ["O", 0.0701, 0.6361, 0.8444], ["Ga", 0.1563, 0.0647, 0.7778], ["O", 0.2687, 0.8258, 0.4891], ["Ga", 0.4228, 0.1365, 0.8364], ["O", 0.1769, 0.5969, 0.4591], ["Ga", 0.585, 0.405, 0.6283], ["O", 0.5245, 0.2378, 0.8621], ["O", 0.7664, 0.3862, 0.8139], ["O", 0.7686, 0.0471, 0.6424], ["Al", 0.5328, 0.853, 0.6676], ["O", 0.962, 0.2027, 0.6534], ["O", 0.5084, 0.6678, 0.8583], ["O", 0.7257, 0.4909, 0.6478], ["O", 0.1333, 0.655, 0.6115], ["O", 0.2867, 0.8284, 0.582], ["O", 0.9241, 0.0744, 0.8631], ["O", 0.5406, 0.3083, 0.7768], ["O", 0.4114, 0.3565, 0.7154], ["O", 0.1749, 0.8518, 0.8682], ["O", 0.4627, 0.7292, 0.6455], ["O", 0.3877, 0.2326, 0.6326], ["O", 0.08, 0.9383, 0.8072], ["Al", 0.6268, 0.3016, 0.8236], ["O", 0.9379, 0.7097, 0.9454], ["O", 0.577, 0.5965, 0.7085], ["O", 0.3023, 0.0321, 0.6537], ["Al", 0.2051, 0.428, 0.904], ["O", 0.1392, 0.9579, 0.5465], ["O", 0.1675, 0.4771, 0.5351], ["Al", 0.707, 0.5235, 0.7024], ["O", 0.9108, 0.2961, 0.8745], ["O", 0.7186, 0.7676, 0.8972], ["Al", 0.4514, 0.6016, 0.6797], ["O", 0.5679, 0.333, 0.9509], ["O", 0.6011, 0.4488, 0.8542], ["O", 0.8157, 0.6257, 0.7229], ["O", 0.2002, 0.657, 0.7797], ["O", 0.6494, 0.99, 0.7463], ["Al", 0.4655, 0.522, 0.8498], ["O", 0.1916, 0.1052, 0.4852], ["O", 0.8266, 0.9336, 0.8015], ["O", 0.6194, 0.0943, 0.9743], ["O", 0.5382, 0.9824, 0.6349], ["O", 0.4385, 0.8712, 0.8792], ["Al", 0.0323, 0.5948, 0.6476], ["O", 0.7177, 0.3894, 0.7292]]}, "definitions": "The barrier for holes is the channel's valence edge less the insulator's, and that for electrons is the insulator's conduction edge less the channel's. By our own rule, the glass's valence edge passes over one filled level for every 20 anions, which in oxides usually puts it 0.2 to 0.7 eV under the highest, and with nitrogen can put it further. Its conduction edge passes over up to as many empty levels that are spread over fewer than ten atoms.", "run_times": ["r²SCAN and HSE06 on the channel's crystal in our DFT code (8 atoms): 44 s on 16 vCPUs (Intel Xeon).", "melt, quench and vibrations of the glass with PET-MAD, 6 runs (125 atoms): 2,563 to 3,198 s each on 4 vCPUs (AMD EPYC).", "r²SCAN relaxation of the glass in our DFT code, 6 runs (125 atoms): 83 to 258 s each on 16 vCPUs (AMD EPYC).", "levels of the glass in our DFT code, once with HSE06 and twice with dielectric-dependent PBE0, 6 runs (125 atoms): 264 to 330 s each on 16 vCPUs (AMD EPYC).", "melt and quench of the insulator on the channel with PET-MAD, 10 runs (254 atoms): 1,251 to 1,963 s each on 16 vCPUs (AMD EPYC).", "r²SCAN relaxation of the stack in our DFT code, 10 runs (254 atoms): 256 to 722 s each on 16 vCPUs (AMD EPYC, Intel Xeon)."]}